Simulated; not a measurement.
{"formula": "FrNiTiOF5", "space_group": "Imma", "property": "effective masses", "method": {"name": "r²SCAN+U without spin–orbit coupling or phonons, as the bare bands' conductivity masses, averaged over each edge's carriers at 300 K", "program": "The DFT code and BoltzTraP2 26.3.1"}, "notes": ["A carrier's mass is the harmonic mean over directions.", "The distance to the next band is the least at one k-point, among the states within 0.1 eV of the edge.", "Spin–orbit coupling on its heavy atoms can change the masses markedly.", "The moments are held in their order, which a real crystal may have lost at 300 K. Another order, even of nearly the same energy, can halve or double a heavy mass.", "Values are capped at 50 mₑ. A heavier mass is only rough, and the interpolation's noise can make it far too light.", "These masses can depend strongly on the U, and with the same U two codes differed by a quarter in one of our tests. Real carriers in such a crystal may hop as small polarons, which are left out.", "The remaining notes are on the crystal's structure and ground state.", "Nearly all the compounds of Fr from which the hull is built are copies of like elements' compounds, so a missing competing phase is likelier than usual.", "In our tests on five chlorides and bromides, the gap in r²SCAN with a U was up to 1.5 eV too narrow. We have tested no fluoride, whose gap may be several eV too narrow.", "r²SCAN+U can choose the wrong magnetic order, or give one to a crystal that really has none."], "caution": "Some of these results are doubtful; see the notes after them.", "structure": {"cell": {"a": 7.205, "b": 7.374, "c": 10.466}, "sites": [["Fr", "4e", 0, 0.25, 0.6201], ["Ni", "4a", 0, 0, 0], ["Ti", "4c", 0.25, 0.25, 0.25], ["O", "4e", 0, 0.25, 0.2945], ["F", "4e", 0, 0.25, 0.9294], ["F", "16j", 0.2042, 0.0634, 0.1237]], "relaxed_in": "r²SCAN+U (U = 2.4 eV on Ni and 1.4 eV on Ti)", "starting_structure": "a guess, made by putting other elements into another crystal's structure, with its cell estimated from like compounds, by learned potentials and a fit to DFT's volumes"}, "values": {"electron_mass_mₑ": 2.0, "electron_masses_by_direction_mₑ": {"along a": 0.7, "along c": 28, "along b": "over 50"}, "electron_density_of_states_mass_mₑ": 6.8, "effective_density_of_conduction_states_at_300_K_per_cm3": 4.5e+20, "distance_to_the_next_conduction_band_of_its_spin_eV": 0.0, "hole_mass_mₑ": 5.1, "hole_masses_by_direction_mₑ": {"along b": 2.2, "along a": 8.5, "along c": "over 50"}, "hole_density_of_states_mass_mₑ": 7.0, "effective_density_of_valence_states_at_300_K_per_cm3": 4.6e+20, "distance_to_the_next_valence_band_of_its_spin_eV": 0.0}, "ground_state": {"method": "r²SCAN+U", "program": "dft", "energy_above_hull_meV_per_atom": 14, "magnetic_order": "antiferromagnetic"}, "notes_on_the_results": {"notes": ["Electrons: 0.70 mₑ along a, 28.5 along c and 61 along b, with a harmonic mean of 2.02. Their density-of-states mass, with all bands and valleys, is 6.84 mₑ. At the edge's own wavevector, the next band of its spin lies 0.05 eV higher. Among the states within 0.1 eV of the edge, that vertical distance falls to zero.", "Holes: 2.21 mₑ along b, 8.46 along a and 79 along c, with a harmonic mean of 5.14. Their density-of-states mass, with all bands and valleys, is 6.95 mₑ. At the edge's own wavevector, the next band of its spin lies 0.02 eV lower. Among the states within 0.1 eV of the edge, that vertical distance falls to zero.", "The magnetic cell is twice as large as the crystal's primitive cell. That folds the bands, so the next band can be the same one, brought from another wavevector."], "on_the_method": {"known_error": "We have no test on magnets or on bands as narrow as its holes', whose masses depend strongly on the functional and the U, and whose real carriers often hop as small polarons."}}, "run_times": {"this_property": ["r²SCAN+U single point with band energies, 8 runs (36 atoms, 72 k-points, spin-polarised): from 79 s (bands at 26 k-points) to 11 min (bands at 124 k-points) on 16 vCPUs (Intel Xeon), summing to 47 min.", "BoltzTraP2, band interpolation and Boltzmann transport (36 atoms, 42 bands, 394 irreducible k-points): 7 s on 4 vCPUs (Intel Xeon).", "Together these used 13 vCPU-hours."]}}